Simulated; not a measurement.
{"formula": "BaIn2(P2O7)2", "space_group": "C2/c", "property": "infrared spectrum", "method": {"name": "r²SCAN, from the harmonic vibrations at Γ and the Born charges", "program": "dft", "known_error": "In our tests of r²SCAN on 200 measured infrared and Raman lines of 41 crystals, half of the frequencies were within 1.6% and nine in ten within 7%, soft ones worst, but no intensity was compared with a measurement."}, "notes": ["By symmetry, the optical modes are 28Ag + 29Bg, seen in Raman spectra alone; and 33Au + 33Bu, seen in infrared spectra alone.", "Only a few kinds of bond are examined in naming a mode's motion, so it may also stretch others.", "The lines are at their harmonic, transverse frequencies. Stability away from Γ wasn't calculated. Intensities are areas, averaged over directions and for a mole of the formula as it's written. A relative one has the largest as 100, and is null where symmetry forbids the line. Brackets give the direction of the field that is absorbed. Only the main shares of the kinetic energy are given.", "The remaining notes are on the crystal's structure and ground state.", "The gap in r²SCAN is typically 20 to 30% too narrow, by our tests."], "caution": "Some of these results are doubtful; see the notes after them.", "structure": {"cell": {"a": 10.946, "b": 10.685, "c": 9.914, "beta": 103.54}, "sites": [["Ba", "4c", 0.25, 0.25, 0], ["In", "4a", 0, 0, 0], ["In", "4e", 0, 0.4462, 0.25], ["P", "8f", 0.0559, 0.309, 0.5605], ["P", "8f", 0.2245, 0.0449, 0.3002], ["O", "8f", 0.0158, 0.1785, 0.5941], ["O", "8f", 0.0373, 0.402, 0.9017], ["O", "8f", 0.0683, 0.3198, 0.4129], ["O", "8f", 0.1347, 0.0863, 0.1666], ["O", "8f", 0.1637, 0.0143, 0.418], ["O", "8f", 0.187, 0.4386, 0.2143], ["O", "8f", 0.1905, 0.3301, 0.6639]], "relaxed_in": "r²SCAN", "starting_structure": "a calculated one from the Materials Project"}, "values": {"infrared_active_lines": 66, "strongest_line_cm-1": 936, "its_intensity_km_per_mol": 2078, "total_intensity_km_per_mol": 14447, "highest_polar_longitudinal_frequency_cm-1": 1243, "lines": [{"frequency_cm-1": 27, "symmetry": "Bu (⊥ b)", "relative_intensity": 1, "raman_active": false, "kinetic_energy": "Ba 79%"}, {"frequency_cm-1": 42, "symmetry": "Au (∥ b)", "relative_intensity": 0, "raman_active": false, "kinetic_energy": "Ba 94%"}, {"frequency_cm-1": 73, "symmetry": "Bu (⊥ b)", "relative_intensity": 0, "raman_active": false, "kinetic_energy": "Ba 70%, O 16%"}, {"frequency_cm-1": 76, "symmetry": "Au (∥ b)", "relative_intensity": 0, "raman_active": false, "kinetic_energy": "Ba 50%, O 31%"}, {"frequency_cm-1": 80, "symmetry": "Au (∥ b)", "relative_intensity": 1, "raman_active": false, "kinetic_energy": "Ba 72%, In 15%"}, {"frequency_cm-1": 82, "symmetry": "Bu (⊥ b)", "relative_intensity": 0, "raman_active": false, "kinetic_energy": "O 40%, In 32%, Ba 15%"}, {"frequency_cm-1": 87, "symmetry": "Bg", "relative_intensity": null, "raman_active": true, "kinetic_energy": "O 67%, P 22%"}, {"frequency_cm-1": 93, "symmetry": "Bg", "relative_intensity": null, "raman_active": true, "kinetic_energy": "In 46%, O 43%"}, {"frequency_cm-1": 98, "symmetry": "Au (∥ b)", "relative_intensity": 0, "raman_active": false, "kinetic_energy": "O 57%, In 27%"}, {"frequency_cm-1": 100, "symmetry": "Bu (⊥ b)", "relative_intensity": 0, "raman_active": false, "kinetic_energy": "Ba 41%, In 27%, O 26%"}, {"frequency_cm-1": 105, "symmetry": "Ag", "relative_intensity": null, "raman_active": true, "kinetic_energy": "O 69%, In 17%"}, {"frequency_cm-1": 107, "symmetry": "Bu (⊥ b)", "relative_intensity": 0, "raman_active": false, "kinetic_energy": "O 49%, In 35%"}, {"frequency_cm-1": 110, "symmetry": "Ag", "relative_intensity": null, "raman_active": true, "kinetic_energy": "O 78%"}, {"frequency_cm-1": 119, "symmetry": "Au (∥ b)", "relative_intensity": 2, "raman_active": false, "kinetic_energy": "In 30%, O 30%, Ba 29%"}, {"frequency_cm-1": 120, "symmetry": "Ag", "relative_intensity": null, "raman_active": true, "kinetic_energy": "O 46%, In 33%, P 21%"}, {"frequency_cm-1": 126, "symmetry": "Bg", "relative_intensity": null, "raman_active": true, "kinetic_energy": "O 50%, In 37%"}, {"frequency_cm-1": 128, "symmetry": "Bu (⊥ b)", "relative_intensity": 1, "raman_active": false, "kinetic_energy": "O 53%, Ba 25%, In 15%"}, {"frequency_cm-1": 135, "symmetry": "Bg", "relative_intensity": null, "raman_active": true, "kinetic_energy": "O 72%, In 16%"}, {"frequency_cm-1": 135, "symmetry": "Au (∥ b)", "relative_intensity": 2, "raman_active": false, "kinetic_energy": "O 46%, In 29%"}, {"frequency_cm-1": 139, "symmetry": "Bg", "relative_intensity": null, "raman_active": true, "kinetic_energy": "O 73%"}, {"frequency_cm-1": 139, "symmetry": "Ag", "relative_intensity": null, "raman_active": true, "kinetic_energy": "O 78%, P 15%"}, {"frequency_cm-1": 140, "symmetry": "Au (∥ b)", "relative_intensity": 0, "raman_active": false, "kinetic_energy": "O 53%, In 40%"}, {"frequency_cm-1": 142, "symmetry": "Bu (⊥ b)", "relative_intensity": 6, "raman_active": false, "kinetic_energy": "O 53%, In 38%"}, {"frequency_cm-1": 153, "symmetry": "Bu (⊥ b)", "relative_intensity": 2, "raman_active": false, "kinetic_energy": "O 64%, P 18%"}, {"frequency_cm-1": 158, "symmetry": "Ag", "relative_intensity": null, "raman_active": true, "kinetic_energy": "O 79%, P 19%"}, {"frequency_cm-1": 162, "symmetry": "Bg", "relative_intensity": null, "raman_active": true, "kinetic_energy": "O 68%, P 22%", "motion": "shifts P₂O₇ groups"}, {"frequency_cm-1": 164, "symmetry": "Bu (⊥ b)", "relative_intensity": 9, "raman_active": false, "kinetic_energy": "O 60%, In 27%"}, {"frequency_cm-1": 165, "symmetry": "Au (∥ b)", "relative_intensity": 2, "raman_active": false, "kinetic_energy": "In 46%, O 43%"}, {"frequency_cm-1": 174, "symmetry": "Bu (⊥ b)", "relative_intensity": 10, "raman_active": false, "kinetic_energy": "O 49%, In 42%"}, {"frequency_cm-1": 175, "symmetry": "Ag", "relative_intensity": null, "raman_active": true, "kinetic_energy": "O 68%, In 16%, P 15%"}, {"frequency_cm-1": 180, "symmetry": "Au (∥ b)", "relative_intensity": 4, "raman_active": false, "kinetic_energy": "O 51%, In 40%"}, {"frequency_cm-1": 185, "symmetry": "Au (∥ b)", "relative_intensity": 0, "raman_active": false, "kinetic_energy": "O 65%, In 17%"}, {"frequency_cm-1": 187, "symmetry": "Bu (⊥ b)", "relative_intensity": 4, "raman_active": false, "kinetic_energy": "In 48%, O 43%"}, {"frequency_cm-1": 187, "symmetry": "Au (∥ b)", "relative_intensity": 0, "raman_active": false, "kinetic_energy": "O 69%, P 19%"}, {"frequency_cm-1": 191, "symmetry": "Ag", "relative_intensity": null, "raman_active": true, "kinetic_energy": "O 82%, P 18%"}, {"frequency_cm-1": 191, "symmetry": "Bg", "relative_intensity": null, "raman_active": true, "kinetic_energy": "O 80%, P 17%"}, {"frequency_cm-1": 208, "symmetry": "Bg", "relative_intensity": null, "raman_active": true, "kinetic_energy": "O 84%"}, {"frequency_cm-1": 214, "symmetry": "Au (∥ b)", "relative_intensity": 0, "raman_active": false, "kinetic_energy": "O 60%, In 29%"}, {"frequency_cm-1": 222, "symmetry": "Bu (⊥ b)", "relative_intensity": 6, "raman_active": false, "kinetic_energy": "In 54%, O 35%"}, {"frequency_cm-1": 235, "symmetry": "Bu (⊥ b)", "relative_intensity": 2, "raman_active": false, "kinetic_energy": "O 81%", "motion": "bends P₂O₇ groups"}, {"frequency_cm-1": 238, "symmetry": "Ag", "relative_intensity": null, "raman_active": true, "kinetic_energy": "O 76%, P 24%"}, {"frequency_cm-1": 252, "symmetry": "Au (∥ b)", "relative_intensity": 1, "raman_active": false, "kinetic_energy": "O 85%", "motion": "bends P₂O₇ groups"}, {"frequency_cm-1": 256, "symmetry": "Bg", "relative_intensity": null, "raman_active": true, "kinetic_energy": "O 68%, P 20%"}, {"frequency_cm-1": 257, "symmetry": "Ag", "relative_intensity": null, "raman_active": true, "kinetic_energy": "O 86%"}, {"frequency_cm-1": 273, "symmetry": "Bg", "relative_intensity": null, "raman_active": true, "kinetic_energy": "O 73%, In 19%"}, {"frequency_cm-1": 282, "symmetry": "Bu (⊥ b)", "relative_intensity": 13, "raman_active": false, "kinetic_energy": "O 68%, In 21%"}, {"frequency_cm-1": 282, "symmetry": "Au (∥ b)", "relative_intensity": 8, "raman_active": false, "kinetic_energy": "O 60%, In 23%, P 17%"}, {"frequency_cm-1": 288, "symmetry": "Bg", "relative_intensity": null, "raman_active": true, "kinetic_energy": "O 77%", "motion": "bends P₂O₇ groups"}, {"frequency_cm-1": 291, "symmetry": "Ag", "relative_intensity": null, "raman_active": true, "kinetic_energy": "O 82%", "motion": "bends P₂O₇ groups"}, {"frequency_cm-1": 294, "symmetry": "Bu (⊥ b)", "relative_intensity": 6, "raman_active": false, "kinetic_energy": "O 69%, In 20%"}, {"frequency_cm-1": 299, "symmetry": "Au (∥ b)", "relative_intensity": 2, "raman_active": false, "kinetic_energy": "O 69%, P 15%, In 15%"}, {"frequency_cm-1": 328, "symmetry": "Bu (⊥ b)", "relative_intensity": 4, "raman_active": false, "kinetic_energy": "O 84%", "motion": "bends P₂O₇ groups"}, {"frequency_cm-1": 333, "symmetry": "Bg", "relative_intensity": null, "raman_active": true, "kinetic_energy": "O 87%", "motion": "bends P₂O₇ groups"}, {"frequency_cm-1": 337, "symmetry": "Ag", "relative_intensity": null, "raman_active": true, "kinetic_energy": "O 92%", "motion": "bends P₂O₇ groups"}, {"frequency_cm-1": 340, "symmetry": "Au (∥ b)", "relative_intensity": 0, "raman_active": false, "kinetic_energy": "O 91%", "motion": "bends P₂O₇ groups"}, {"frequency_cm-1": 356, "symmetry": "Bu (⊥ b)", "relative_intensity": 0, "raman_active": false, "kinetic_energy": "O 84%", "motion": "bends P₂O₇ groups"}, {"frequency_cm-1": 361, "symmetry": "Au (∥ b)", "relative_intensity": 3, "raman_active": false, "kinetic_energy": "O 82%", "motion": "bends P₂O₇ groups"}, {"frequency_cm-1": 370, "symmetry": "Bg", "relative_intensity": null, "raman_active": true, "kinetic_energy": "O 84%", "motion": "bends P₂O₇ groups"}, {"frequency_cm-1": 377, "symmetry": "Ag", "relative_intensity": null, "raman_active": true, "kinetic_energy": "O 82%, P 18%", "motion": "bends P₂O₇ groups"}, {"frequency_cm-1": 397, "symmetry": "Bg", "relative_intensity": null, "raman_active": true, "kinetic_energy": "O 92%", "motion": "bends P₂O₇ groups"}, {"frequency_cm-1": 402, "symmetry": "Au (∥ b)", "relative_intensity": 0, "raman_active": false, "kinetic_energy": "O 90%", "motion": "bends P₂O₇ groups"}, {"frequency_cm-1": 402, "symmetry": "Bu (⊥ b)", "relative_intensity": 0, "raman_active": false, "kinetic_energy": "O 88%", "motion": "bends P₂O₇ groups"}, {"frequency_cm-1": 403, "symmetry": "Ag", "relative_intensity": null, "raman_active": true, "kinetic_energy": "O 92%", "motion": "bends P₂O₇ groups"}, {"frequency_cm-1": 416, "symmetry": "Bg", "relative_intensity": null, "raman_active": true, "kinetic_energy": "O 96%", "motion": "bends P₂O₇ groups"}, {"frequency_cm-1": 420, "symmetry": "Bu (⊥ b)", "relative_intensity": 2, "raman_active": false, "kinetic_energy": "O 95%", "motion": "bends P₂O₇ groups"}, {"frequency_cm-1": 422, "symmetry": "Au (∥ b)", "relative_intensity": 0, "raman_active": false, "kinetic_energy": "O 94%", "motion": "bends P₂O₇ groups"}, {"frequency_cm-1": 422, "symmetry": "Ag", "relative_intensity": null, "raman_active": true, "kinetic_energy": "O 97%", "motion": "bends P₂O₇ groups"}, {"frequency_cm-1": 488, "symmetry": "Bg", "relative_intensity": null, "raman_active": true, "kinetic_energy": "O 84%", "motion": "bends P₂O₇ groups"}, {"frequency_cm-1": 492, "symmetry": "Bu (⊥ b)", "relative_intensity": 4, "raman_active": false, "kinetic_energy": "O 83%", "motion": "bends P₂O₇ groups"}, {"frequency_cm-1": 495, "symmetry": "Bg", "relative_intensity": null, "raman_active": true, "kinetic_energy": "O 73%, P 27%", "motion": "bends P₂O₇ groups"}, {"frequency_cm-1": 498, "symmetry": "Ag", "relative_intensity": null, "raman_active": true, "kinetic_energy": "O 83%, P 17%", "motion": "bends P₂O₇ groups"}, {"frequency_cm-1": 500, "symmetry": "Au (∥ b)", "relative_intensity": 5, "raman_active": false, "kinetic_energy": "O 82%, P 17%", "motion": "bends P₂O₇ groups"}, {"frequency_cm-1": 503, "symmetry": "Bu (⊥ b)", "relative_intensity": 18, "raman_active": false, "kinetic_energy": "O 67%, P 32%", "motion": "bends P₂O₇ groups"}, {"frequency_cm-1": 511, "symmetry": "Ag", "relative_intensity": null, "raman_active": true, "kinetic_energy": "O 75%, P 25%", "motion": "bends P₂O₇ groups"}, {"frequency_cm-1": 513, "symmetry": "Au (∥ b)", "relative_intensity": 3, "raman_active": false, "kinetic_energy": "O 71%, P 26%", "motion": "bends P₂O₇ groups"}, {"frequency_cm-1": 527, "symmetry": "Ag", "relative_intensity": null, "raman_active": true, "kinetic_energy": "O 74%, P 26%", "motion": "bends P₂O₇ groups"}, {"frequency_cm-1": 527, "symmetry": "Bu (⊥ b)", "relative_intensity": 17, "raman_active": false, "kinetic_energy": "O 68%, P 30%", "motion": "bends P₂O₇ groups"}, {"frequency_cm-1": 532, "symmetry": "Au (∥ b)", "relative_intensity": 3, "raman_active": false, "kinetic_energy": "O 72%, P 27%", "motion": "bends P₂O₇ groups"}, {"frequency_cm-1": 535, "symmetry": "Bg", "relative_intensity": null, "raman_active": true, "kinetic_energy": "O 71%, P 28%", "motion": "bends P₂O₇ groups"}, {"frequency_cm-1": 562, "symmetry": "Bu (⊥ b)", "relative_intensity": 12, "raman_active": false, "kinetic_energy": "O 71%, P 27%", "motion": "bends P₂O₇ groups"}, {"frequency_cm-1": 563, "symmetry": "Ag", "relative_intensity": null, "raman_active": true, "kinetic_energy": "O 67%, P 33%", "motion": "bends P₂O₇ groups"}, {"frequency_cm-1": 566, "symmetry": "Bg", "relative_intensity": null, "raman_active": true, "kinetic_energy": "O 69%, P 31%", "motion": "bends P₂O₇ groups"}, {"frequency_cm-1": 573, "symmetry": "Au (∥ b)", "relative_intensity": 4, "raman_active": false, "kinetic_energy": "O 73%, P 25%", "motion": "bends P₂O₇ groups"}, {"frequency_cm-1": 581, "symmetry": "Bu (⊥ b)", "relative_intensity": 6, "raman_active": false, "kinetic_energy": "O 73%, P 24%", "motion": "bends P₂O₇ groups"}, {"frequency_cm-1": 586, "symmetry": "Bg", "relative_intensity": null, "raman_active": true, "kinetic_energy": "O 77%, P 22%", "motion": "bends P₂O₇ groups"}, {"frequency_cm-1": 586, "symmetry": "Au (∥ b)", "relative_intensity": 13, "raman_active": false, "kinetic_energy": "O 73%, P 25%", "motion": "bends P₂O₇ groups"}, {"frequency_cm-1": 596, "symmetry": "Ag", "relative_intensity": null, "raman_active": true, "kinetic_energy": "O 79%, P 20%", "motion": "bends P₂O₇ groups"}, {"frequency_cm-1": 602, "symmetry": "Bg", "relative_intensity": null, "raman_active": true, "kinetic_energy": "O 71%, P 28%", "motion": "bends P₂O₇ groups"}, {"frequency_cm-1": 611, "symmetry": "Bu (⊥ b)", "relative_intensity": 7, "raman_active": false, "kinetic_energy": "O 67%, P 30%", "motion": "bends P₂O₇ groups"}, {"frequency_cm-1": 614, "symmetry": "Au (∥ b)", "relative_intensity": 2, "raman_active": false, "kinetic_energy": "O 70%, P 28%", "motion": "bends P₂O₇ groups"}, {"frequency_cm-1": 614, "symmetry": "Ag", "relative_intensity": null, "raman_active": true, "kinetic_energy": "O 74%, P 25%", "motion": "bends P₂O₇ groups"}, {"frequency_cm-1": 735, "symmetry": "Au (∥ b)", "relative_intensity": 12, "raman_active": false, "kinetic_energy": "P 52%, O 47%", "motion": "stretches P–O symmetrically"}, {"frequency_cm-1": 737, "symmetry": "Ag", "relative_intensity": null, "raman_active": true, "kinetic_energy": "P 53%, O 47%", "motion": "stretches P–O symmetrically"}, {"frequency_cm-1": 744, "symmetry": "Bu (⊥ b)", "relative_intensity": 2, "raman_active": false, "kinetic_energy": "P 51%, O 49%", "motion": "stretches P–O symmetrically"}, {"frequency_cm-1": 753, "symmetry": "Bg", "relative_intensity": null, "raman_active": true, "kinetic_energy": "O 52%, P 47%", "motion": "stretches P–O symmetrically"}, {"frequency_cm-1": 929, "symmetry": "Ag", "relative_intensity": null, "raman_active": true, "kinetic_energy": "O 78%, P 22%", "motion": "stretches P–O"}, {"frequency_cm-1": 936, "symmetry": "Bu (⊥ b)", "relative_intensity": 100, "raman_active": false, "kinetic_energy": "O 78%, P 22%", "motion": "stretches P–O"}, {"frequency_cm-1": 941, "symmetry": "Bg", "relative_intensity": null, "raman_active": true, "kinetic_energy": "O 78%, P 22%", "motion": "stretches P–O"}, {"frequency_cm-1": 943, "symmetry": "Au (∥ b)", "relative_intensity": 20, "raman_active": false, "kinetic_energy": "O 77%, P 23%", "motion": "stretches P–O"}, {"frequency_cm-1": 1016, "symmetry": "Bu (⊥ b)", "relative_intensity": 4, "raman_active": false, "kinetic_energy": "O 90%", "motion": "stretches P–O"}, {"frequency_cm-1": 1016, "symmetry": "Ag", "relative_intensity": null, "raman_active": true, "kinetic_energy": "O 93%", "motion": "stretches P–O"}, {"frequency_cm-1": 1016, "symmetry": "Bg", "relative_intensity": null, "raman_active": true, "kinetic_energy": "O 90%", "motion": "stretches P–O"}, {"frequency_cm-1": 1021, "symmetry": "Au (∥ b)", "relative_intensity": 10, "raman_active": false, "kinetic_energy": "O 94%", "motion": "stretches P–O"}, {"frequency_cm-1": 1054, "symmetry": "Bu (⊥ b)", "relative_intensity": 24, "raman_active": false, "kinetic_energy": "O 77%, P 22%", "motion": "stretches P–O"}, {"frequency_cm-1": 1057, "symmetry": "Au (∥ b)", "relative_intensity": 10, "raman_active": false, "kinetic_energy": "O 81%, P 19%", "motion": "stretches P–O"}, {"frequency_cm-1": 1058, "symmetry": "Bg", "relative_intensity": null, "raman_active": true, "kinetic_energy": "O 76%, P 24%", "motion": "stretches P–O"}, {"frequency_cm-1": 1060, "symmetry": "Ag", "relative_intensity": null, "raman_active": true, "kinetic_energy": "O 76%, P 24%", "motion": "stretches P–O"}, {"frequency_cm-1": 1075, "symmetry": "Bg", "relative_intensity": null, "raman_active": true, "kinetic_energy": "O 69%, P 31%", "motion": "stretches P–O"}, {"frequency_cm-1": 1076, "symmetry": "Ag", "relative_intensity": null, "raman_active": true, "kinetic_energy": "O 63%, P 37%", "motion": "stretches P–O antisymmetrically"}, {"frequency_cm-1": 1080, "symmetry": "Bu (⊥ b)", "relative_intensity": 6, "raman_active": false, "kinetic_energy": "O 68%, P 32%", "motion": "stretches P–O"}, {"frequency_cm-1": 1085, "symmetry": "Au (∥ b)", "relative_intensity": 29, "raman_active": false, "kinetic_energy": "O 63%, P 37%", "motion": "stretches P–O antisymmetrically"}, {"frequency_cm-1": 1109, "symmetry": "Bg", "relative_intensity": null, "raman_active": true, "kinetic_energy": "O 57%, P 43%", "motion": "stretches P–O antisymmetrically"}, {"frequency_cm-1": 1111, "symmetry": "Au (∥ b)", "relative_intensity": 70, "raman_active": false, "kinetic_energy": "O 58%, P 42%", "motion": "stretches P–O antisymmetrically"}, {"frequency_cm-1": 1116, "symmetry": "Ag", "relative_intensity": null, "raman_active": true, "kinetic_energy": "O 58%, P 42%", "motion": "stretches P–O antisymmetrically"}, {"frequency_cm-1": 1116, "symmetry": "Bu (⊥ b)", "relative_intensity": 66, "raman_active": false, "kinetic_energy": "O 60%, P 40%", "motion": "stretches P–O antisymmetrically"}, {"frequency_cm-1": 1131, "symmetry": "Bg", "relative_intensity": null, "raman_active": true, "kinetic_energy": "O 60%, P 40%", "motion": "stretches P–O antisymmetrically"}, {"frequency_cm-1": 1139, "symmetry": "Bu (⊥ b)", "relative_intensity": 66, "raman_active": false, "kinetic_energy": "O 61%, P 39%", "motion": "stretches P–O antisymmetrically"}, {"frequency_cm-1": 1144, "symmetry": "Ag", "relative_intensity": null, "raman_active": true, "kinetic_energy": "O 63%, P 37%", "motion": "stretches P–O antisymmetrically"}, {"frequency_cm-1": 1146, "symmetry": "Bu (⊥ b)", "relative_intensity": 86, "raman_active": false, "kinetic_energy": "O 60%, P 40%", "motion": "stretches P–O antisymmetrically"}, {"frequency_cm-1": 1155, "symmetry": "Au (∥ b)", "relative_intensity": 1, "raman_active": false, "kinetic_energy": "O 61%, P 39%", "motion": "stretches P–O antisymmetrically"}, {"frequency_cm-1": 1204, "symmetry": "Ag", "relative_intensity": null, "raman_active": true, "kinetic_energy": "O 61%, P 39%", "motion": "stretches P–O antisymmetrically"}, {"frequency_cm-1": 1218, "symmetry": "Au (∥ b)", "relative_intensity": 0, "raman_active": false, "kinetic_energy": "O 61%, P 39%", "motion": "stretches P–O antisymmetrically"}, {"frequency_cm-1": 1230, "symmetry": "Bg", "relative_intensity": null, "raman_active": true, "kinetic_energy": "O 61%, P 39%", "motion": "stretches P–O antisymmetrically"}]}, "ground_state": {"method": "r²SCAN", "program": "dft", "energy_above_hull_meV_per_atom": 0, "magnetic_order": "none"}, "notes_on_the_results": {"notes": ["The second strongest line, at 1146 cm⁻¹, is 86% as strong as the strongest, so a small error could make them change places.", "The Born charges, as means over directions and each element's atoms, are 2.70 for Ba, 3.53 for In, 3.52 for P and −1.70 for O. A line's dipole needn't follow from the mean Born charges, since their principal values run from −3.22 to −0.95 for O."]}, "run_times": {"this_property": ["r²SCAN DFPT Γ-point phonons, permittivity and Born charges with their ground state (42 atoms, 18 k-points, further k-points of its own for the field's response): 2.5 min on 16 vCPUs (AMD EPYC)."]}}